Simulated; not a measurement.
{"formula": "LiHgZn2F8", "space_group": "Cmmm", "property": "altermagnetism and spin splitting", "method": {"name": "r²SCAN", "program": "dft", "known_error": "Its classing of a given order agreed with a second analysis for all 137 antiferromagnets in our tests, so it is as sure as the calculated order and structure."}, "notes": ["These values belong to the calculated collinear order, which may well not be the real one, and another order would have others.", "In the calculated order, spins are opposed in half of the Hg–Hg pairs at 4.93 Å and in all at 6.18 Å. The real crystal's pattern can be another.", "The values leave out spin–orbit coupling.", "The remaining notes are on the crystal's structure and ground state.", "r²SCAN can choose the wrong magnetic order, or give one to a crystal that really has none."], "caution": "The crystal's structure or ground state is in some doubt; see the notes after the results.", "values": {"is_altermagnet": false, "largest_spin_moment_within_a_sphere_μB": 0.28}, "structure": {"cell": {"a": 6.804, "b": 7.123, "c": 6.179}, "sites": [["Li", "2a", 0, 0, 0], ["Hg", "2d", 0, 0, 0.5], ["Zn", "4l", 0, 0.5, 0.2387], ["F", "4i", 0, 0.3116, 0], ["F", "4j", 0, 0.327, 0.5], ["F", "8o", 0.1995, 0, 0.2383]], "relaxed_in": "r²SCAN", "starting_structure": "a calculated one from the Alexandria database"}, "ground_state": {"method": "r²SCAN", "program": "dft", "energy_above_hull_meV_per_atom": 34, "magnetic_order": "antiferromagnetic"}, "notes_on_the_results": {"notes": ["It isn't an altermagnet, since a translation takes one spin's atoms to the other's, which makes the two spins' bands the same at every k-point. None of the orders that were searched is one.", "The remaining notes are on the crystal's structure and ground state.", "In r²SCAN, a gap as narrow as this crystal's is often half the real one, or less."]}}